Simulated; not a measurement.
{"title": "First ligand exchange, on α-cristobalite SiO₂(101) with 4.9 NH₂ per nm²: Zr(NMe₂)₄ binds at N–H and loses NMe₂ as HNMe₂", "sort": "first ligand exchange", "process": "Steps of this sort occur in a precursor's half-cycle of atomic layer deposition. These molecules and this surface are one of many combinations that were calculated for comparison, and need not be a working process.", "equation": "N–H* + Zr(NMe₂)₄ → N–Zr(NMe₂)₃* + HNMe₂", "notation": "A star marks what is bound to the surface. NMe₂ is dimethylamido.", "surface": "α-cristobalite SiO₂(101) with 4.9 NH₂ per nm²", "molecules": ["Zr(NMe₂)₄, tetrakis(dimethylamido)zirconium (TDMAZ)", "HNMe₂, dimethylamine"], "series": [{"series": "on several surfaces: Zr(NMe₂)₄ binds at X–H and loses NMe₂ as HNMe₂", "what_changes": "the surface", "here": "α-cristobalite SiO₂(101) with 4.9 NH₂ per nm²"}, {"series": "on α-cristobalite SiO₂(101) with 4.9 NH₂ per nm²: M(NMe₂)₄ binds at N–H and loses NMe₂ as HNMe₂", "what_changes": "the central atom M", "here": "Zr"}, {"series": "on α-cristobalite SiO₂(101) with 4.9 NH₂ per nm²: ZrL₄ binds at N–H and loses L as HL", "what_changes": "the ligand L", "here": "NMe₂"}, {"series": "on α-cristobalite SiO₂(101) with 4.9 NH₂ per nm²: a precursor of Zr binds at N–H and loses NMe₂ as HNMe₂", "what_changes": "the rest of the precursor", "here": "Zr(NMe₂)₄"}], "method": {"slab": "The slab was cut from the bulk crystal, with two sheets of tetrahedra. Its lowest layers are held at the bulk's places, and their cut bonds are capped with H. Its top was annealed with the learned potential PET-MAD-S 1.6, and r²SCAN+rVV10 then chose among several forms. The cell has r²SCAN+rVV10's own lattice constants. Its top sheet keeps the crystal's tilts. In r²SCAN+rVV10 another pattern of tilts is lower, by 9 meV for each NH₂. For this record DFT relaxed all but the 40 held atoms of the slab's 120 (Si₃₂N₈H₂₄O₅₆), in a periodic cell of 12.86 by 12.86 Å at 99° (1.63 nm²) that is 27.5 Å high.", "dft": "Plane-wave PAW DFT in our DFT code, with a cutoff of 540 eV (around which the plane waves fade out), the Γ point alone, Gaussian smearing of 0.01 eV and a dipole correction. Each gas is one molecule in a box, at the same cutoff. Structures were converged on r²SCAN+rVV10's own forces, to 0.03 eV/Å unless a doubt says otherwise, by our optimiser, in which a learned potential only chooses the next point. Each energy is then a single point with a search for lower electronic states, magnetic ones included. The values in HSE06-D3(BJ), rev-vdW-DF2, RPBE and ωB97M-V are such single points on r²SCAN+rVV10's structures, and not those methods' own minima or saddles. RPBE has no dispersion term, so can put a state that dispersion binds, as it does a large adsorbed molecule, far too high.", "search": "Paths were searched with the potential PET-MAD (PET-MAD-S 1.6, learned from r²SCAN without spin), with D3(BJ) added. From 16 choices of reacting atoms it relaxed 220 poses with the bonds half made, tried to climb from 32 of them to saddles, and drove the bonds from 20 other starts, and found 51 paths, repeats included. The choices were of these sorts: at an NH₂ bonded to one Si, with that group's own hydrogen; at an NH₂ bonded to one Si, with the proton of a neighbour, an NH₂ bonded to one Si; at an NH₂ bonded to one Si, with that group's own hydrogen, from a start that also touches an NH₂ bonded to one Si. A second learned potential made 178 further searches for saddles and relaxed 200 poses of the adsorbed gas. The path that is given began as the second potential's proposal. 10 of the lowest paths were then tried in DFT. The record gives one that runs downhill from the gas if there is one, and otherwise the lowest, preferring those without side reactions. Each saddle has a negative curvature in DFT, and was followed down on both sides. A lower path, or another reaction altogether, may exist. Any barrier between the gas and the path's start wasn't searched for in DFT.", "zero_point_terms": "They are harmonic, from the vibrations of 17 atoms at and around the reacting bonds, with all the others held. Each is for r²SCAN+rVV10's own states, and needn't suit a method whose value is between others. None is given for a value whose free molecule isn't wholly among those atoms.", "warnings": "The optimiser's points go through the program's interface for dynamics, which can warn of a trajectory's energy whenever the search jumps to an unrelated structure. A real change of electronic state at a given structure shows against its single point, and is then listed as a doubt."}, "known_errors": ["This sort of step missed our check against measurements. Against 4 measured apparent activation energies, of silanes with silica's OH and of water with Al–CH₃, with zero-point terms added, r²SCAN+rVV10 was off by 0.27 eV on average (31% of their mean size), and too low in 2. On the same structures the error was 0.26 eV (30%) in HSE06-D3(BJ), 0.28 eV (33%) in rev-vdW-DF2, 0.48 eV (56%) in RPBE. Of 5 differences over 0.3 eV between those cases, r²SCAN+rVV10 had the right sign in 3, and was off by 0.45 eV (55%) on average. One reference was measured in supercritical CO₂, and one is our slope through two measured rates. No barrier of a metal precursor, or on a nitride, was checked. As a rough test of energies, one molecule's ligand exchanges in r²SCAN+rVV10 released this share of a whole cycle's measured heat, which includes the film's condensation: 72% for Al₂O₃.", "In 97 random steps of this kind, searched with one potential, a second search with twice the tries found a path more than 0.1 eV lower, or one with no barrier, in 16, where barriers averaged 0.9 eV. Three slower ones hadn't ended, and neither search can find a mechanism that wasn't among its routes.", "On our structures, mostly of non-metals, VASP's single points repeated 133 of r²SCAN+rVV10's barriers to 0.008 eV on average (1% of their mean size), and 159 reaction energies to 0.012 eV (1%). A finer k-mesh moved such values by under 0.01 eV on average (under 1%), and by 0.17 eV at most.", "Energies are electronic ones, extrapolated to no smearing, with no zero-point, thermal or entropy terms and no spin–orbit coupling. They hold for this slab and coverage, and the slab's size wasn't varied for this case."], "reacting_bonds": {"site_and_mechanism": "at an NH₂ bonded to one Si, with that group's own hydrogen", "bonds_to_form": ["H120–N123", "Zr121–N112"], "bonds_to_break": ["N112–H120"], "bonds_free_to_break_or_stay": ["Zr121–N123"]}, "outcome": "One saddle was found on the path. The path's largest rise is from the path's end to the products apart.", "values": [{"quantity": "barrier", "definition": "The energy of the saddle less that of the adsorbed complex. The path itself starts 0.05 eV above the latter, and no barrier between those two was calculated.", "eV": {"r²SCAN+rVV10": 0.44, "HSE06-D3(BJ)": 0.46, "rev-vdW-DF2": 0.45, "RPBE": 0.56, "ωB97M-V": 0.57}, "agreement": "The slab's 4 methods with dispersion span 0.13 eV, or 30% of r²SCAN+rVV10's value.", "zero_point_term_to_add_eV": {"r²SCAN+rVV10": -0.13}}, {"quantity": "saddle's energy from the gas", "definition": "The energy of the saddle less that of the reactants apart. It's negative where the saddle lies below the gas's level.", "eV": {"r²SCAN+rVV10": -0.53, "HSE06-D3(BJ)": -0.57, "rev-vdW-DF2": -0.37, "RPBE": 1.21, "ωB97M-V": -0.44}, "agreement": "The slab's 4 methods with dispersion agree on the sign, and span 0.20 eV, or 38% of r²SCAN+rVV10's value. RPBE, without dispersion, has the opposite sign to r²SCAN+rVV10."}, {"quantity": "reverse barrier", "definition": "The energy of the saddle less that of the path's end.", "eV": {"r²SCAN+rVV10": 0.9, "HSE06-D3(BJ)": 0.91, "rev-vdW-DF2": 0.82, "RPBE": 0.71, "ωB97M-V": 1.1}, "agreement": "The slab's 4 methods with dispersion span 0.28 eV, or 31% of r²SCAN+rVV10's value.", "zero_point_term_to_add_eV": {"r²SCAN+rVV10": -0.17}}, {"quantity": "largest rise", "definition": "Each method's own largest rise from one state to a later one, between the reactants and the products, among the states that it calculated. In r²SCAN+rVV10 it's from the path's end to the products apart.", "eV": {"r²SCAN+rVV10": 1.04, "HSE06-D3(BJ)": 0.95, "rev-vdW-DF2": 0.93, "RPBE": 1.21, "ωB97M-V": 1.1}, "agreement": "The slab's 4 methods with dispersion span 0.17 eV, or 16% of r²SCAN+rVV10's value.", "zero_point_term_to_add_eV": {"r²SCAN+rVV10": -0.08}}, {"quantity": "adsorption energy", "definition": "The energy of the adsorbed complex less that of the reactants apart. It's negative where the gas binds, before it reacts. Only places near the reacting sites were searched.", "eV": {"r²SCAN+rVV10": -0.98, "HSE06-D3(BJ)": -1.03, "rev-vdW-DF2": -0.82, "RPBE": 0.66, "ωB97M-V": -1.02}, "agreement": "The slab's 4 methods with dispersion agree on the sign, and span 0.21 eV, or 21% of r²SCAN+rVV10's value. RPBE, without dispersion, has the opposite sign to r²SCAN+rVV10."}, {"quantity": "reaction energy", "definition": "The energy of the products apart less that of the reactants apart. It's negative where the step releases energy. The surface after was relaxed from this path's end, and may not be in its lowest form.", "eV": {"r²SCAN+rVV10": -0.39, "HSE06-D3(BJ)": -0.53, "rev-vdW-DF2": -0.26, "RPBE": 0.4, "ωB97M-V": -0.45}, "agreement": "The slab's 4 methods with dispersion agree on the sign, and span 0.27 eV, or 69% of r²SCAN+rVV10's value. RPBE, without dispersion, has the opposite sign to r²SCAN+rVV10."}, {"quantity": "reaction energy to the lowest product found", "definition": "The same equation's energy, to the lowest product of a separate search over sites and conformers, which a learned potential proposed and DFT relaxed. No path to that product was calculated. This case's series take this value. Its route or site, before it relaxed: at an NH₂ bonded to one Si, with the proton of a neighbour, an NH₂ bonded to one Si. In it N99 is bonded to H103, H116, Si75 and Zr121; N112 is bonded to H120, Si84 and Zr121; H116 is bonded to N99; Zr121 is bonded to N141, N123, N150, N112 and N99.", "eV": {"r²SCAN+rVV10": -0.8, "HSE06-D3(BJ)": -0.87, "rev-vdW-DF2": -0.63, "RPBE": 0.31, "ωB97M-V": -0.86}, "agreement": "The slab's 4 methods with dispersion agree on the sign, and span 0.24 eV, or 30% of r²SCAN+rVV10's value. RPBE, without dispersion, has the opposite sign to r²SCAN+rVV10."}, {"quantity": "reaction energy before anything leaves", "definition": "The energy of the path's end less that of the reactants apart.", "eV": {"r²SCAN+rVV10": -1.43, "HSE06-D3(BJ)": -1.48, "rev-vdW-DF2": -1.18, "RPBE": 0.51, "ωB97M-V": -1.54}, "agreement": "The slab's 4 methods with dispersion agree on the sign, and span 0.36 eV, or 25% of r²SCAN+rVV10's value. RPBE, without dispersion, has the opposite sign to r²SCAN+rVV10."}, {"quantity": "desorption energy of what leaves", "definition": "The energy of the products apart less that of the path's end. It includes the surface's relaxation afterwards, and no barrier to it was searched for.", "eV": {"r²SCAN+rVV10": 1.04, "HSE06-D3(BJ)": 0.95, "rev-vdW-DF2": 0.93, "RPBE": -0.1, "ωB97M-V": 1.1}, "agreement": "The slab's 4 methods with dispersion agree on the sign, and span 0.17 eV, or 16% of r²SCAN+rVV10's value. RPBE, without dispersion, has the opposite sign to r²SCAN+rVV10.", "zero_point_term_to_add_eV": {"r²SCAN+rVV10": -0.08}}], "rate_constants": {"about": "log₁₀ of rates in s⁻¹ over one saddle at one site, by harmonic transition-state theory. Each takes its method's energies, and r²SCAN+rVV10's quantum vibrations of the atoms that the zero-point terms cover, with those under 50 cm⁻¹ raised to that. The spread is that of the methods with dispersion. It isn't the whole error, since tunnelling, other paths, anharmonic motion and the other atoms' entropy are left out. None is given where a barrier is too low for the theory, or from a molecule that the method binds by under 3kT. They haven't been checked against measurements, and aren't rates of growth or etching.", "tables": [{"of": "From the adsorbed complex over the saddle. The molecule can desorb instead, so this doesn't rank gases by how readily they react. The products lie above this saddle, so the whole step can be far slower.", "rates": [{"celsius": 100, "log10_per_second": {"r²SCAN+rVV10": 8.6, "HSE06-D3(BJ)": 8.3, "rev-vdW-DF2": 8.4, "RPBE": null, "ωB97M-V": 6.8}, "spread_in_decades": 1.8}, {"celsius": 200, "log10_per_second": {"r²SCAN+rVV10": 9.5, "HSE06-D3(BJ)": 9.3, "rev-vdW-DF2": 9.4, "RPBE": null, "ωB97M-V": 8.1}, "spread_in_decades": 1.4}, {"celsius": 300, "log10_per_second": {"r²SCAN+rVV10": 10.2, "HSE06-D3(BJ)": 10.0, "rev-vdW-DF2": 10.1, "RPBE": null, "ωB97M-V": 9.0}, "spread_in_decades": 1.2}, {"celsius": 400, "log10_per_second": {"r²SCAN+rVV10": 10.6, "HSE06-D3(BJ)": 10.4, "rev-vdW-DF2": 10.5, "RPBE": null, "ωB97M-V": 9.6}, "spread_in_decades": 1.0}]}, {"of": "Backwards from the path's end over the saddle. The molecule can desorb instead, so this doesn't rank gases by how readily they react.", "rates": [{"celsius": 100, "log10_per_second": {"r²SCAN+rVV10": 3.0, "HSE06-D3(BJ)": 2.9, "rev-vdW-DF2": 4.2, "RPBE": null, "ωB97M-V": 0.4}, "spread_in_decades": 3.8}, {"celsius": 200, "log10_per_second": {"r²SCAN+rVV10": 5.2, "HSE06-D3(BJ)": 5.1, "rev-vdW-DF2": 6.1, "RPBE": null, "ωB97M-V": 3.1}, "spread_in_decades": 3.0}, {"celsius": 300, "log10_per_second": {"r²SCAN+rVV10": 6.6, "HSE06-D3(BJ)": 6.5, "rev-vdW-DF2": 7.3, "RPBE": null, "ωB97M-V": 4.9}, "spread_in_decades": 2.4}, {"celsius": 400, "log10_per_second": {"r²SCAN+rVV10": 7.6, "HSE06-D3(BJ)": 7.5, "rev-vdW-DF2": 8.2, "RPBE": null, "ωB97M-V": 6.1}, "spread_in_decades": 2.1}]}]}, "states": {"about": "All of these are r²SCAN+rVV10's, unless a key names another method. An atom's number is its place in the cell, and a bonded neighbour is any atom within about 1.3 times the sum of the covalent radii, which at a saddle can be a mere contact. Energies count from the surface before the step, with any arriving gas far away. An imaginary wavenumber is from DFT's curvature along a direction that the optimiser's model gave, so its size is a lower limit. Stiff vibrations are the harmonic ones above 1300 cm⁻¹, of the atoms around the reacting bonds alone. A slab's gap and edges are those of the whole thin slab at its k-points, surface states and underside included, so they aren't the material's own. Where a molecule has no bound empty level, its LUMO is a state of its box. The dipole is the whole cell's, and is positive where its positive end is on top.", "in_order": [{"state": "the surface before the step", "is": "a minimum", "lengths_Å": {"N112–H120": 1.01}, "stiff_vibrations_per_cm": [1569, 3488, 3639], "bonded_neighbours_Å": {"N112": "H120 1.01, H116 1.01, Si84 1.71", "H120": "N112 1.01"}, "bader_charges_e": {"N112": -1.59, "H120": 0.39}, "gap_eV": {"r²SCAN+rVV10": 5.43, "HSE06-D3(BJ)": 6.09}, "band_edges_from_the_vacuum_eV": {"r²SCAN+rVV10": {"highest_filled": -5.94, "lowest_empty": -0.5}, "HSE06-D3(BJ)": {"highest_filled": -6.7, "lowest_empty": -0.61}}, "dipole_e_Å": 1.29}, {"state": "the arriving gas", "is": "a molecule of ZrC₈H₂₄N₄", "lengths_Å": {"Zr121–N123": 2.06}, "bonded_neighbours_Å": {"Zr121": "N150 2.06, N132 2.06, N141 2.06, N123 2.06", "N123": "C124 1.44, C122 1.45, Zr121 2.06"}, "bader_charges_e": {"Zr121": 2.36, "N123": -1.26}, "homo_lumo_gap_eV": {"r²SCAN+rVV10": 4.14, "HSE06-D3(BJ)": 4.75}}, {"state": "the adsorbed complex", "is": "a minimum off the path, the lowest that was found with the gas whole, which may lie at another site", "energy_eV": -0.98, "lengths_Å": {"Zr121–N123": 2.12, "Zr121–N112": 2.55, "Zr121–H116": 2.84}, "bonded_neighbours_Å": {"N112": "H116 1.03, H120 1.03, Si84 1.74, Zr121 2.55", "H116": "N112 1.03", "Zr121": "N141 2.07, N150 2.08, N132 2.09, N123 2.12, N112 2.55", "N123": "C124 1.45, C122 1.45, Zr121 2.12"}, "bader_charges_e": {"N112": -1.63, "H116": 0.42, "Zr121": 2.4, "N123": -1.25, "sum over the atoms from the gas": -0.02}, "gap_eV": {"r²SCAN+rVV10": 3.16, "HSE06-D3(BJ)": 3.77}, "dipole_e_Å": 0.59}, {"state": "the path's start", "is": "a minimum", "energy_eV": -0.92, "lengths_Å": {"H120–N123": 2.82, "Zr121–N112": 2.56, "N112–H120": 1.02, "Zr121–N123": 2.1}}, {"state": "the saddle", "is": "a saddle", "energy_eV": -0.53, "lengths_Å": {"H120–N123": 1.35, "Zr121–N112": 2.4, "N112–H120": 1.25, "Zr121–N123": 2.28}, "angles_deg": {"N112–H120–N123": 149, "Zr121–N123–H120": 75, "H120–N112–Zr121": 71, "N123–Zr121–N112": 65}, "imaginary_wavenumber_per_cm": 1037, "bonded_neighbours_Å": {"N112": "H116 1.02, H120 1.25, Si84 1.70, Zr121 2.40", "H120": "N112 1.25, N123 1.35, Zr121 2.32", "Zr121": "N150 2.05, N141 2.06, N132 2.08, N123 2.28, N112 2.40, H120 2.32", "N123": "H120 1.35, C124 1.45, C122 1.45, Zr121 2.28"}, "bader_charges_e": {"N112": -1.78, "H120": 0.49, "Zr121": 2.39, "N123": -1.22}, "gap_eV": {"r²SCAN+rVV10": 3.69, "HSE06-D3(BJ)": 4.27}, "dipole_e_Å": 0.98}, {"state": "the path's end", "is": "a minimum", "energy_eV": -1.43, "lengths_Å": {"H120–N123": 1.02, "Zr121–N112": 2.1, "N112–H120": 3.03, "Zr121–N123": 2.53}, "bonded_neighbours_Å": {"N112": "H116 1.02, Si84 1.68, Zr121 2.10", "H120": "N123 1.02", "Zr121": "N141 2.07, N132 2.08, N112 2.10, N150 2.10, N123 2.53", "N123": "H120 1.02, C122 1.46, C124 1.47, Zr121 2.53"}, "bader_charges_e": {"N112": -1.83, "H120": 0.39, "Zr121": 2.42, "N123": -1.1}, "gap_eV": {"r²SCAN+rVV10": 3.39, "HSE06-D3(BJ)": 3.95}, "dipole_e_Å": 1.0}, {"state": "the surface after the step", "is": "a minimum", "lengths_Å": {"Zr121–N112": 2.07}, "stiff_vibrations_per_cm": [3364], "bonded_neighbours_Å": {"N112": "H116 1.02, Si84 1.69, Zr121 2.07", "Zr121": "N141 2.04, N132 2.06, N112 2.07, N150 2.07"}, "bader_charges_e": {"N112": -1.82, "Zr121": 2.38}, "gap_eV": {"r²SCAN+rVV10": 3.67, "HSE06-D3(BJ)": 4.33}, "band_edges_from_the_vacuum_eV": {"r²SCAN+rVV10": {"highest_filled": -4.51, "lowest_empty": -0.84}, "HSE06-D3(BJ)": {"highest_filled": -5.13, "lowest_empty": -0.8}}, "dipole_e_Å": 1.17}, {"state": "the leaving gas", "is": "a molecule of C₂H₇N", "lengths_Å": {"H120–N123": 1.01}, "bonded_neighbours_Å": {"H120": "N123 1.01", "N123": "H120 1.01, C122 1.45, C124 1.45"}, "bader_charges_e": {"H120": 0.34, "N123": -1.03}, "homo_lumo_gap_eV": {"r²SCAN+rVV10": 5.15, "HSE06-D3(BJ)": 5.6}}]}, "structures": {"about": "Positions in Å of the reacting groups and the atoms that hold them, with the vacuum along +z. The slab is periodic in its plane, so two bonded atoms may be printed a cell apart. The minima and saddles are r²SCAN+rVV10's.", "the path's start": "Si84 -0.34 5.91 12.76; N112 -0.71 5.22 14.31; H116 -1.72 5.01 14.29; H120 -0.25 4.32 14.43; Zr121 -0.71 5.87 16.78; C122 2.29 5.73 15.74; N123 1.28 5.21 16.63; C124 1.86 4.37 17.65; H125 3.08 6.27 16.29; H126 2.81 4.93 15.17; H127 1.87 6.41 15.00; H128 2.34 3.47 17.22; H129 1.09 4.03 18.35; H130 2.63 4.89 18.23; C131 0.23 7.21 19.30; N132 -0.65 6.16 18.84; C133 -1.16 5.39 19.95; H134 1.09 6.81 19.87; H135 0.63 7.78 18.46; H136 -0.28 7.92 19.97; H137 -1.79 4.58 19.59; H138 -1.76 6.01 20.64; H139 -0.35 4.95 20.55; C140 -2.13 8.63 17.21; N141 -1.32 7.82 16.31; C142 -0.52 8.67 15.45; H143 -2.71 8.00 17.88; H144 -2.82 9.29 16.67; H145 -1.50 9.28 17.85; H146 -1.14 9.29 14.79; H147 0.10 9.36 16.05; H148 0.14 8.08 14.82; C149 -1.90 3.01 16.98; N150 -2.18 4.43 16.96; C151 -3.54 4.72 17.36; H152 -0.85 2.83 16.74; H153 -2.11 2.55 17.96; H154 -2.51 2.47 16.23; H155 -3.74 5.79 17.28; H156 -4.28 4.19 16.73; H157 -3.75 4.41 18.40", "the saddle": "Si84 -0.29 5.84 12.80; N112 -0.43 5.12 14.33; H116 -0.75 4.15 14.23; H120 0.61 5.13 15.03; Zr121 -0.96 5.99 16.51; C122 2.25 6.48 16.03; N123 1.23 5.46 16.19; C124 1.69 4.36 17.01; H125 2.53 6.94 16.99; H126 3.16 6.06 15.58; H127 1.90 7.27 15.36; H128 2.66 3.97 16.66; H129 0.97 3.54 16.99; H130 1.82 4.65 18.07; C131 0.24 7.01 19.08; N132 -0.67 6.01 18.56; C133 -1.02 5.04 19.58; H134 1.19 6.57 19.44; H135 0.49 7.75 18.31; H136 -0.20 7.56 19.93; H137 -1.70 4.30 19.17; H138 -1.50 5.52 20.45; H139 -0.13 4.52 19.97; C140 -2.26 8.76 17.26; N141 -1.54 7.95 16.30; C142 -0.74 8.78 15.41; H143 -2.78 8.12 17.98; H144 -3.00 9.40 16.77; H145 -1.58 9.41 17.83; H146 -1.37 9.46 14.82; H147 -0.02 9.39 15.98; H148 -0.18 8.18 14.69; C149 -2.39 3.23 16.49; N150 -2.52 4.66 16.65; C151 -3.80 5.04 17.22; H152 -1.39 2.97 16.13; H153 -2.56 2.69 17.43; H154 -3.11 2.84 15.75; H155 -3.87 6.12 17.31; H156 -4.63 4.70 16.58; H157 -3.94 4.60 18.22", "the path's end": "Si84 -0.29 5.82 12.80; N112 -0.49 5.08 14.30; H116 -0.74 4.09 14.18; H120 1.52 7.26 14.91; Zr121 -0.69 5.79 16.26; C122 2.14 7.52 16.84; N123 1.63 6.69 15.75; C124 2.56 5.61 15.42; H125 2.21 6.91 17.74; H126 3.14 7.92 16.62; H127 1.46 8.35 17.03; H128 3.56 5.99 15.14; H129 2.17 5.03 14.59; H130 2.67 4.97 16.30; C131 0.20 4.86 19.11; N132 0.29 4.64 17.68; C133 0.80 3.33 17.37; H134 1.19 4.81 19.59; H135 -0.21 5.85 19.32; H136 -0.44 4.12 19.60; H137 0.79 3.16 16.29; H138 0.20 2.52 17.83; H139 1.84 3.19 17.72; C140 -1.56 8.32 17.84; N141 -1.12 7.79 16.58; C142 -0.89 8.83 15.60; H143 -1.77 7.52 18.55; H144 -2.48 8.92 17.74; H145 -0.80 8.98 18.30; H146 -1.79 9.44 15.42; H147 -0.11 9.53 15.94; H148 -0.59 8.42 14.63; C149 -2.78 3.70 16.89; N150 -2.62 5.13 16.73; C151 -3.83 5.82 17.10; H152 -1.88 3.16 16.57; H153 -2.98 3.42 17.94; H154 -3.62 3.31 16.28; H155 -3.72 6.90 16.96; H156 -4.70 5.49 16.50; H157 -4.10 5.64 18.16"}, "run_times": ["search for the step's paths with the learned potential PET-MAD and D3(BJ) (157 atoms): 10,019 s on 16 vCPUs (AMD EPYC).", "first guesses at the step's saddles with the learned potential PET-MAD and D3(BJ) (157 atoms): 730 s on 16 vCPUs (AMD EPYC).", "searches for saddles and their ends with a learned potential, and not DFT, 3 runs (157 atoms): 28 to 155 s each on one shared H100.", "turning groups about their bonds, with no energies: 3 s on 4 vCPUs (Intel Xeon).", "relaxations with a learned potential, and not DFT, 2 runs (147 to 157 atoms): 33 to 62 s each on one shared H100.", "checks of the proposed structures with the learned potential PET-MAD and D3(BJ), 2 runs (157 atoms): 111 to 558 s each on 8 vCPUs (Intel Xeon).", "r²SCAN+rVV10 relaxation in our DFT code, with the learned potential PET-MAD choosing the steps, 11 runs (120 to 157 atoms): 54 to 199 s each on 16 vCPUs (AMD EPYC, Intel Xeon).", "r²SCAN+rVV10 single point in our DFT code, with a search for lower electronic states, 14 runs (120 to 157 atoms): 70 to 935 s each on 16 vCPUs (AMD EPYC, Intel Xeon, Intel Xeon 6975P-C).", "r²SCAN+rVV10 relaxation of a molecule in our DFT code, with the learned potential PET-MAD choosing the steps (37 atoms): 56 s on 16 vCPUs (AMD EPYC).", "r²SCAN+rVV10 single point of a molecule in our DFT code, with a search for lower electronic states (37 atoms): 48 s on 16 vCPUs (AMD EPYC).", "r²SCAN+rVV10 search for saddles and their ends in our DFT code, with the learned potential PET-MAD choosing the steps (157 atoms): 1,926 s on 16 vCPUs (AMD EPYC).", "search for the lowest product with the learned potential PET-MAD and D3(BJ) (157 atoms): 961 s on 16 vCPUs (AMD EPYC).", "r²SCAN+rVV10 relaxation of a molecule in our DFT code, with the learned potential PET-MAD choosing the steps, 2 runs (10 atoms): 17 to 48 s each on 8 vCPUs (AMD EPYC, Intel Xeon).", "r²SCAN+rVV10 single point of a molecule in our DFT code, with a search for lower electronic states, 2 runs (10 atoms): 19 to 53 s each on 8 vCPUs (AMD EPYC, Intel Xeon).", "rev-vdW-DF2 single point in our DFT code, with a search for lower electronic states, 2 runs (120 to 147 atoms): 54 to 66 s each on 16 vCPUs (AMD EPYC, Intel Xeon).", "RPBE single point in our DFT code, with a search for lower electronic states, 2 runs (120 to 147 atoms): 48 to 70 s each on 16 vCPUs (AMD EPYC, Intel Xeon).", "HSE06-D3(BJ) single point in our DFT code, with a search for lower electronic states (147 atoms): 15 s on one H100.", "ωB97M-V single point in our DFT code, with a search for lower electronic states, 2 runs (120 to 147 atoms): 26 to 27 s each on one H100.", "rev-vdW-DF2 single point of a molecule in our DFT code, with a search for lower electronic states (37 atoms): 21 s on 16 vCPUs (AMD EPYC).", "RPBE single point of a molecule in our DFT code, with a search for lower electronic states (37 atoms): 14 s on 16 vCPUs (AMD EPYC).", "HSE06-D3(BJ) single point of a molecule in our DFT code, with a search for lower electronic states (37 atoms): 14 s on one H200.", "ωB97M-V single point of a molecule in our DFT code, with a search for lower electronic states (37 atoms): 23 s on one H200.", "rev-vdW-DF2 single point of a molecule in our DFT code, with a search for lower electronic states (10 atoms): 24 s on 8 vCPUs (AMD EPYC).", "RPBE single point of a molecule in our DFT code, with a search for lower electronic states (10 atoms): 20 s on 8 vCPUs (Intel Xeon).", "HSE06-D3(BJ) single point of a molecule in our DFT code, with a search for lower electronic states (10 atoms): 26 s on 8 vCPUs (AMD EPYC).", "ωB97M-V single point of a molecule in our DFT code, with a search for lower electronic states (10 atoms): 145 s on 8 vCPUs (Intel Xeon).", "HSE06-D3(BJ) single point in our DFT code, with a search for lower electronic states (120 atoms): 15 s on one H200.", "rev-vdW-DF2 single points on 4 structures in our DFT code, with a search for lower electronic states (157 atoms): 553 s on 16 vCPUs (Intel Xeon).", "RPBE single points on 4 structures in our DFT code, with a search for lower electronic states (157 atoms): 213 s on 16 vCPUs (AMD EPYC).", "HSE06-D3(BJ) single points on 4 structures in our DFT code, with a search for lower electronic states (157 atoms): 53 s on one H100.", "ωB97M-V single points on 4 structures in our DFT code, with a search for lower electronic states (157 atoms): 124 s on one H100.", "r²SCAN+rVV10 force constants by finite differences in our DFT code, 6 runs (37 to 157 atoms): 283 to 2,033 s each on 16 vCPUs (AMD EPYC, Intel Xeon).", "r²SCAN+rVV10 force constants by finite differences in our DFT code (10 atoms): 524 s on 8 vCPUs (Intel Xeon)."]}